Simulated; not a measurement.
{"formula": "MgCdTe2", "space_group": "P-4m2", "property": "point defect", "of": {"defect": "Cd on Te's site"}, "method": {"name": "DD-RSH-CAM supercell at one k-point, with the atoms held where r²SCAN+rVV10 left them after a search in PBEsol, and corrected for its size", "program": "VASP 6.6.1, with our DFT code for the band gap and the permittivities, and pydefect 0.10.1 for the correction", "known_error": "This sort of defect wasn't checked systematically, but donors' levels deeper than 0.1 eV were 0.4 eV from measured ones on average, and anion vacancies' 0.2 eV."}, "notes": ["Charges from +2 to −4 were calculated, in a supercell of 48 atoms whose images lie 12.1 Å apart. There, at one mean-value k-point, away from Γ, VASP relaxed 26 defect structures with PBEsol, and then, with r²SCAN+rVV10, the best at each charge that the defect held. A relaxation stops, often at its first step in the second functional, once it is predicted to gain under 4 meV more in the first or 8 meV in the second, and that gain is counted. One that runs out of steps may have up to 50 meV left. The size correction (after Kumagai and Oba) uses a static permittivity of 8.6 to 8.7 by axis.", "Only the nearest neighbours are listed, so longer bonds may be left out.", "The remaining notes are on the crystal's structure and ground state.", "The gap in r²SCAN+rVV10 is typically 20 to 30% too narrow, by our tests.", "With spin–orbit coupling a gap in r²SCAN+rVV10 is usually too narrow, so it needn't be nearer the real one than the gap without."], "caution": "Some of these results are doubtful; see the notes after them.", "structure": {"cell": {"a": 4.589, "c": 6.454}, "sites": [["Mg", "1a", 0, 0, 0], ["Cd", "1c", 0.5, 0.5, 0.5], ["Te", "2g", 0, 0.5, 0.2445]], "relaxed_in": "r²SCAN+rVV10", "starting_structure": "a calculated one from the Materials Project"}, "values": {"host_band_gap_eV": 2.91, "stable_charges": [2, 0, -1, -2], "further_charges_may_be_stable": true, "transition_levels": [{"charges": "+2/0", "above_valence_band_eV": 1.64, "below_conduction_band_eV": 1.27}, {"charges": "0/-1", "above_valence_band_eV": 2.72, "below_conduction_band_eV": 0.19}, {"charges": "-1/-2", "above_valence_band_eV": 2.85, "below_conduction_band_eV": 0.05}]}, "ground_state": {"method": "r²SCAN+rVV10", "program": "our DFT code", "energy_above_hull_meV_per_atom": 3, "magnetic_order": "none"}, "notes_on_the_results": {"notes": ["VASP then ran DD-RSH-CAM on five of the defect's structures and on the perfect cell, with the atoms held. Those are the states that were stable in r²SCAN or might become so, and the hybrid hasn't tested any other charge. The valence-band top is the perfect cell's highest level, moved by r²SCAN's step from its k-point to the true top, and the gap of 2.9 eV is DD-RSH-CAM's by our DFT code. These values leave out spin–orbit coupling, which narrows the ground state's gap by 0.25 eV. DD-RSH-CAM's share of exact exchange falls from 100% at short range to 16% at long range, which is the inverse of the crystal's electronic permittivity, and is half way between at 0.4 Å.", "As the Fermi level rises through the gap, the defect's charge goes from +2 to 0, then −1, then −2. (+2/0) lies 1.64 eV above the valence-band top and 1.27 eV below the conduction-band bottom. It takes more than one electron at once, but there the charge +1 lies 0.02 eV higher, so near that a negative U isn't shown. (0/−1) lies 2.72 eV above the valence-band top and 0.19 eV below the conduction-band bottom. (−1/−2) lies 2.85 eV above the valence-band top and 0.05 eV below the conduction-band bottom.", "Counting from the valence-band top, the study from r²SCAN+rVV10's energies, in HSE06's gap of 2.4 eV, has (+2/0) at 1.19 eV; (0/−1) at 2.32 eV. That puts (+2/0) 1.18 eV and (0/−1) 0.05 eV below HSE06's conduction-band bottom.", "At a charge of −2, it has 2 Mg at 2.89 to 3.39 Å, 2 Cd at 2.94 to 3.45 Å and 2 Te at 3.04 to 3.21 Å, where Te had 2 Mg at 2.78 Å and 2 Cd at 2.83 Å, and lies 1.9 Å off the site, and one Cd atom has moved 2.7 Å off its site. At a charge of −1, with one unpaired electron and 51% of the atoms' spin on three Cd, it has 2 Cd at 2.76 Å and 2 Mg at 2.78 Å, where Te had 2 Mg at 2.78 Å and 2 Cd at 2.83 Å, and lies 0.3 Å off the site, and 2 Cd atoms have moved 0.8 Å off their sites. At a charge of 0, it has 2 Mg at 2.87 Å and 2 Cd at 2.87 to 2.91 Å, where Te had 2 Mg at 2.78 Å and 2 Cd at 2.83 Å, and lies 0.4 Å off the site, and 2 Cd atoms have moved 0.9 to 1.0 Å off their sites. At a charge of +2, it has 1 Cd at 3.02 Å, 2 Mg at 3.06 Å and 3 Te at 3.31 to 3.36 Å, where Te had 2 Mg at 2.78 Å and 2 Cd at 2.83 Å (of which 1 Cd is now 5.19 Å away), and lies 1.7 Å off the site.", "That near the conduction-band bottom, and at so high a charge, (−1/−2) may not lie in the gap at all, given the error of the correction for the cell's size.", "The charge −1 is stable by only 0.06 eV, which is within this method's error, so it may not be stable at all."]}, "run_times": {"this_property": ["Our DFT code, r²SCAN DFPT permittivity and Born charges with their ground state (4 atoms, 108 k-points, further k-points of its own for the field's response): 43 s on 4 vCPUs (Intel Xeon 6975P-C).", "Our DFT code, RPA@r²SCAN dielectric matrix at one q-point with its ground state (4 atoms, 4 k-points, 1,220 empty bands, 150 eV screening cutoff): 11 s on 16 vCPUs (Intel Xeon).", "Our DFT code, DD-RSH-CAM single point (4 atoms, 64 k-points): 13 s on 16 vCPUs (Intel Xeon 6975P-C).", "Our DFT code, DD-RSH-CAM's screened stand-in single point with band energies (4 atoms, 64 k-points, bands at 1 k-point): 21 s on 16 vCPUs (AMD EPYC).", "Our DFT code, r²SCAN single point, 2 runs (4 atoms): 6 s (64 k-points) and 6 s (256 k-points) on 4 vCPUs (AMD EPYC).", "Our DFT code, r²SCAN single point with band energies, 3 runs (4 atoms): from 4 s (245 k-points, bands at 4 k-points) to 9 s (64 k-points, bands at 66 k-points) on 4 vCPUs, summing to 19 s.", "Our DFT code, HSE06 single point with band energies (4 atoms, 64 k-points, bands at 1 k-point): 11 s on 16 vCPUs (AMD EPYC).", "Our DFT code, r²SCAN DFPT Γ-point phonons, permittivity and Born charges with their ground state (4 atoms, 108 k-points, further k-points of its own for the field's response): 1.9 min on 4 vCPUs (Intel Xeon Platinum 8259CL).", "pydefect, finite-size charge corrections, 31 runs: 2 to 4 s each on 4 vCPUs, summing to 65 s.", "Its runs, timed or not, include those on the perfect crystal, and the semilocal search for the defect's structures."]}}